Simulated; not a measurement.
{"formula": "Pd12AuBi3", "space_group": "P4/mmm", "property": "relaxed structure and formation energy", "method": {"name": "r²SCAN", "program": "dft", "known_error": "On alloys and other crystals with few anions or none in our tests, it missed measured formation enthalpies by 0.05 eV per atom and volumes by 1.5% on average. Its competing phases and elements may have used any of our builds. Put on one zero, their energies agreed within 0.13 meV per atom in nine of ten, but about one magnetic run in fifty ended in another state."}, "notes": ["A learned potential took the relaxation's first steps, and DFT finished it. No distortion of lower symmetry was looked for, except any that an order of spins or orbitals brings, so the crystal may be unstable against one.", "The hull is built from a list of measured and predicted phases of these elements, in the same method. Most of those were relaxed by a learned potential and then loosely by DFT, which in a few left the potential's cell as it was.", "In our tests the cohesive energies of 22 transition metals missed by 0.4 eV per atom on average, and a compound carries its elements' errors in proportion.", "Without spin–orbit coupling, which lowers free atoms of Tl, Pb, Bi and Po, the cohesive energy is too high.", "The states at the Fermi level are averaged over about 0.1 eV.", "A label such as Pd1 counts that element's sites, in the structure's order.", "The formation energy is relative to fcc Pd (ferromagnetic in r²SCAN, unlike the real metal; the moments lower that metal by about 10 meV per Pd atom), fcc Au and rhombohedral Bi.", "Our list of phases has no other structure of this formula, so none was compared."], "structure": {"cell": {"a": 4.065, "c": 16.275}, "sites": [["Pd", "1a", 0, 0, 0], ["Pd", "1b", 0, 0, 0.5], ["Pd", "2g", 0, 0, 0.2526], ["Pd", "4i", 0, 0.5, 0.1202], ["Pd", "4i", 0, 0.5, 0.3744], ["Au", "1c", 0.5, 0.5, 0], ["Bi", "1d", 0.5, 0.5, 0.5], ["Bi", "2h", 0.5, 0.5, 0.2372]], "relaxed_in": "r²SCAN", "before_relaxation": {"source": "a calculated one from the Alexandria database", "space_group": "P4/mmm", "cell": {"a": 4.103, "c": 16.427}, "sites": [["Pd", "1a", 0, 0, 0], ["Pd", "1b", 0, 0, 0.5], ["Pd", "2g", 0, 0, 0.2526], ["Pd", "4i", 0, 0.5, 0.1204], ["Pd", "4i", 0, 0.5, 0.3742], ["Au", "1c", 0.5, 0.5, 0], ["Bi", "1d", 0.5, 0.5, 0.5], ["Bi", "2h", 0.5, 0.5, 0.2378]]}}, "values": {"formation_energy_eV_per_atom": -0.214, "energy_above_hull_meV_per_atom": 0, "cohesive_energy_eV_per_atom": 3.93, "band_gap_eV": 0.0, "states_at_fermi_level_per_eV_per_atom": 0.27, "unenhanced_sommerfeld_coefficient_mJ_per_K2_per_mol_of_atoms": 0.65, "density_g_per_cm3": 12.98, "volume_Å3_per_atom": 16.8, "magnetic_order": "none", "formation_energy_with_spin_orbit_eV_per_atom": -0.171, "band_gap_with_spin_orbit_eV": 0.0, "states_at_fermi_level_with_spin_orbit_per_eV_per_atom": 0.28, "dimensions_of_bonding": 3, "is_polar": false, "nearest_neighbours_Å": {"Pd–Bi": 2.78, "Pd–Au": 2.82, "Pd–Pd": 2.82}, "neighbours": {"Pd1": "8 Pd at 2.82 Å and 4 Au at 2.87 Å [cuboctahedron]", "Pd2 and Pd3": "4 Bi at 2.87 to 2.89 Å and 8 Pd at 2.84 to 2.96 Å [cuboctahedron]", "Pd4": "2 Bi at 2.78 Å, 8 Pd (2 at 2.82, 4 at 2.87 and 2 at 2.96 Å) and 2 Au at 2.82 Å [cuboctahedron]", "Pd5": "8 Pd (2 at 2.84, 4 at 2.87 and 2 at 2.88 Å) and 4 Bi (2 at 2.88 and 2 at 3.02 Å) [cuboctahedron]", "Au": "12 Pd (8 at 2.82 and 4 at 2.87 Å) [cuboctahedron]", "Bi1 and Bi2": "12 Pd at 2.78 to 3.02 Å [cuboctahedron]"}, "shortest_distances_of_other_pairs_Å": {"Au–Bi": 3.86}, "lowest_mixture_of_other_formulas": [{"formula": "Pd3Bi", "space_group": "Pmma", "share_of_atoms": 0.5, "formation_energy_eV_per_atom": -0.239, "structure_is_from": "the Materials Project"}, {"formula": "Pd6AuBi", "space_group": "Fm-3m", "share_of_atoms": 0.5, "formation_energy_eV_per_atom": -0.184, "structure_is_from": "our own calculations"}], "energy_above_that_mixture_meV_per_atom": -2}, "notes_on_the_results": {"notes": ["The values with spin–orbit coupling rest on a further run, with no atom moved. All the others leave it out. In our tests on four compounds of Pb, formation energies lay 0.12 eV per atom below measured enthalpies on average without the coupling, and 0.03 below with it. The coupling's change in the states at the Fermi level is only rough, above all near a band's edge, since its tetrahedra aren't corrected for the bands' curvature.", "The relaxed crystal is itself among the listed phases, one from Alexandria.", "No lower state came from starting with parallel or opposed spins."]}, "run_times": {"relaxation_and_ground_state": ["The learned potential PET-MAD, first guess at the structure, which DFT may not use (16 atoms): 10 s on 4 vCPUs (Intel Xeon).", "r²SCAN single point, 5 runs (16 atoms): from 25 s (32 k-points, spin-polarised) to 65 s (144 k-points, spin-polarised, light settings) on 4 vCPUs (Intel Xeon), summing to 3.7 min.", "r²SCAN single point, 4 runs: from 21 s to 48 s (both of those: 32 atoms, 72 k-points, spin-polarised, light settings) on 16 vCPUs (Intel Xeon), summing to 2.5 min.", "r²SCAN relaxation (16 atoms, 243 k-points, 5 steps): 23 s on 16 vCPUs (Intel Xeon).", "r²SCAN single point with band energies (16 atoms, 196 k-points, bands at 103 k-points): 31 s on 16 vCPUs (Intel Xeon).", "r²SCAN single point with density of states (16 atoms, 98 k-points, 784-point k-mesh for the density of states): 23 s on 16 vCPUs (Intel Xeon).", "r²SCAN+SOC single point with density of states (16 atoms, 98 k-points, 784-point k-mesh for the density of states): 2.3 min on 16 vCPUs (Intel Xeon).", "Together these used 1.9 vCPU-hours."]}}